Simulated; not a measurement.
{"formula": "LiNb3O8", "space_group": "P2_1/c", "property": "relaxed structure and ground state", "method": {"name": "r²SCANh", "program": "dft", "in_general": "The crystal is relaxed with density functional theory in a plane-wave PAW code, using r²SCANh, a hybrid of r²SCAN with a tenth of exact exchange, with spin. DFT starts from a learned potential's guess (PET-MAD or PET-OMat) where that lies near the starting structure, and from the starting structure too where the guess goes far. A few collinear magnetic orders are tried wherever a moment survives, and the relaxation keeps the starting symmetry unless such an order lowers it. All this is at 0 K, for perfectly ordered crystals, without zero-point energy, spin–orbit coupling, a Hubbard U or long-range dispersion forces. Here r²SCAN relaxes each crystal first and searches its magnetic orders. r²SCANh then relaxes it again on a coarser k-mesh, and its energy is corrected to the usual mesh by the change that r²SCAN shows between the two. That leaves an error of about 2 meV per atom in an insulator, and up to 20 in a metal. Where both functionals give a crystal no moments and a gap of over 0.15 eV, and r²SCAN shows that the coarser mesh displaces its structure, that is corrected in the same way."}, "structure": {"cell": {"a": 7.468, "b": 5.012, "c": 15.288, "beta": 107.32}, "sites": [["Li", "4e", 0.2392, 0.2423, 0.0792], ["Nb", "4e", 0.0188, 0.7414, 0.1648], ["Nb", "4e", 0.2516, 0.745, 0.4258], ["Nb", "4e", 0.4912, 0.2327, 0.3314], ["O", "4e", 0.0001, 0.0617, 0.0986], ["O", "4e", 0.0851, 0.5847, 0.7838], ["O", "4e", 0.1478, 0.0659, 0.4509], ["O", "4e", 0.2363, 0.5975, 0.1551], ["O", "4e", 0.2789, 0.0819, 0.8452], ["O", "4e", 0.3527, 0.6035, 0.5395], ["O", "4e", 0.4144, 0.0675, 0.2179], ["O", "4e", 0.4613, 0.5782, 0.8994]], "relaxed_in": "r²SCANh", "starting_structure": "a measured one from the Crystallography Open Database", "before_relaxation": {"space_group": "P2_1/c", "cell": {"a": 7.457, "b": 5.033, "c": 15.262, "beta": 107.34}, "sites": [["Li", "4e", 0.2403, 0.2327, 0.0799], ["Nb", "4e", 0.0167, 0.7424, 0.1646], ["Nb", "4e", 0.2508, 0.7451, 0.4249], ["Nb", "4e", 0.4917, 0.2304, 0.3315], ["O", "4e", 0.0005, 0.0598, 0.0989], ["O", "4e", 0.0852, 0.5886, 0.7843], ["O", "4e", 0.1472, 0.0613, 0.4515], ["O", "4e", 0.2354, 0.6, 0.1558], ["O", "4e", 0.2775, 0.0855, 0.8449], ["O", "4e", 0.3551, 0.6077, 0.5389], ["O", "4e", 0.4154, 0.0674, 0.2183], ["O", "4e", 0.4625, 0.5796, 0.8994]]}}, "values": {"volume_Å3_per_atom": 11.38, "density_g_per_cm3": 5.03, "formation_energy_eV_per_atom": -2.877, "band_gap_eV": 4.48, "least_direct_gap_eV": 4.53, "magnetic_order": "none"}, "measured": ["Measured at an unlisted temperature: a = 7.457 Å, b = 5.033 Å, c = 15.262 Å and β = 107.34° (Acta Chemica Scandinavica, 1971; COD 9015591). The relaxed volume is 0.1% smaller. In the measured cell, the relaxed fractional coordinates put every atom within 0.05 Å of its measured place."], "notes_on_the_results": {"notes": ["Relaxed LiNb₃O₈: space group P2_1/c, 48 atoms in the primitive cell, 11.38 Å³ per atom, 5.03 g/cm³", "Neighbours: Li has 6 O at 2.10 to 2.34 Å [LiO₆ octahedron, uneven bonds, angles 76 to 106°]. Nb1 has 6 O (5 at 1.82 to 2.06 and 1 at 2.36 Å) [NbO₆ octahedron, uneven bonds, angles 74 to 106°]. Nb2 and Nb3 have 6 O at 1.82 to 2.32 Å [NbO₆ octahedron, uneven bonds, angles 75 to 107°]. O1, O3, O7 and O8 have 2 Nb at 1.85 to 2.05 Å and 1 Li at 2.10 to 2.34 Å. O2 and O5 have 3 Nb (2 at 1.90 to 2.10 and 1 at 2.32 to 2.36 Å, the nearest two 133 to 134° apart). O4 and O6 have 2 Nb (1 at 1.82 and 1 at 2.10 to 2.14 Å) and 1 Li at 2.10 to 2.13 Å. The shortest Li–Nb distance is 3.21 Å and Nb–Nb 3.24 Å.", "Formation energy: −2.877 eV per atom, from bcc Li (space group Im-3m), bcc Nb (space group Im-3m) and O₂ molecules.", "Magnetism: no moments.", "r²SCAN had relaxed the crystal to 11.48 Å³ per atom.", "Band gap (r²SCANh): 4.48 eV, indirect, from the zone-boundary point k = (0.5, 0, 0) to a point near k = (0, 0.28, 0). The least direct gap is 4.53 eV, at Γ. On this structure r²SCAN's gap is 3.65 eV, and its least direct gap is 3.70 eV. Here k is in the reciprocal axes of the conventional cell."]}, "run_times": {"this_calculation": ["The learned potential PET-MAD, first guess at the structure, which DFT may not use (48 atoms): 13 s on 4 vCPUs (Intel Xeon).", "r²SCAN single point, 2 runs (48 atoms): 27 s (18 k-points, spin-polarised) and 35 s (9 k-points) on 4 vCPUs.", "r²SCAN single point, 2 runs (48 atoms, 80 k-points): 3 s each on one H100 GPU.", "r²SCAN relaxation (48 atoms, 18 k-points, 6 steps): 19 s on 16 vCPUs (Intel Xeon).", "r²SCANh relaxation (48 atoms, 9 k-points, 8 steps): 2.7 min on 16 vCPUs (Intel Xeon).", "r²SCAN single point with band energies, 3 runs (48 atoms, 18 k-points): from 36 s (bands at 56 k-points) to 71 s (bands at 34 k-points) on 4 vCPUs, summing to 2.5 min.", "r²SCANh single point with band energies (48 atoms, 12 k-points, bands at 4 k-points): 44 s on 16 vCPUs (AMD EPYC).", "Together these used 74 vCPU-minutes and 6 s of an H100."]}}